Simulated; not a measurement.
{"formula": "SrIrAs2", "space_group": "R-3m", "property": "relaxed structure and formation energy", "method": {"name": "r²SCAN", "program": "dft", "known_error": "On compounds other than oxides and halides in our tests, it missed measured formation enthalpies by 0.06 eV per atom and volumes by 1.6% on average. Its competing phases and elements may have used any of our builds. Put on one zero, their energies agreed within 0.13 meV per atom in nine of ten, but about one magnetic run in fifty ended in another state."}, "notes": ["A learned potential took the relaxation's first steps, and DFT finished it. No distortion of lower symmetry was looked for, except any that an order of spins or orbitals brings, so the crystal may be unstable against one.", "The values with spin–orbit coupling rest on a further run, with no atom moved. All the others leave it out.", "The hull is built from a list of measured and predicted phases of these elements, in the same method. Most of those were relaxed by a learned potential and then loosely by DFT, which in a few left the potential's cell as it was.", "In our tests the cohesive energies of 22 transition metals missed by 0.4 eV per atom on average, and a compound carries its elements' errors in proportion.", "The states at the Fermi level are averaged over about 0.1 eV.", "The formation energy is relative to fcc Sr (ferromagnetic in r²SCAN, unlike the real metal; the moments lower that metal by about 8 meV per Sr atom), fcc Ir and black As (not its usual form)."], "structure": {"cell": {"a": 4.104, "c": 17.393}, "sites": [["Sr", "3a", 0, 0, 0], ["Ir", "3b", 0, 0, 0.5], ["As", "6c", 0, 0, 0.2207]], "relaxed_in": "r²SCAN", "before_relaxation": {"source": "a calculated one from the Alexandria database", "space_group": "R-3m", "cell": {"a": 4.147, "c": 17.356}, "sites": [["Sr", "3a", 0, 0, 0], ["Ir", "3b", 0, 0, 0.5], ["As", "6c", 0, 0, 0.2205]]}}, "values": {"formation_energy_eV_per_atom": -0.772, "energy_above_hull_meV_per_atom": 99, "cohesive_energy_eV_per_atom": 4.44, "band_gap_eV": 0.0, "states_at_fermi_level_per_eV_per_atom": 0.4, "unenhanced_sommerfeld_coefficient_mJ_per_K2_per_mol_of_atoms": 0.95, "density_g_per_cm3": 8.44, "volume_Å3_per_atom": 21.14, "magnetic_order": "none", "formation_energy_with_spin_orbit_eV_per_atom": -0.769, "band_gap_with_spin_orbit_eV": 0.0, "states_at_fermi_level_with_spin_orbit_per_eV_per_atom": 0.42, "dimensions_of_bonding": 3, "is_polar": false, "nearest_neighbours_Å": {"Ir–As": 2.55, "Sr–As": 3.07}, "neighbours": {"Sr": "6 As at 3.07 Å [SrAs₆ octahedron, angles 84 to 96°; 2 more As at 3.84 Å]", "Ir": "6 As at 2.55 Å", "As": "3 Ir at 2.55 Å, 3 As at 3.03 Å and 3 Sr at 3.07 Å"}, "shortest_distances_of_other_pairs_Å": {"Sr–Ir": 3.74}, "lowest_mixture_of_other_formulas": [{"formula": "SrIr2As2", "space_group": "P3_221", "share_of_atoms": 0.417, "formation_energy_eV_per_atom": -0.725, "structure_is_by_analogy": true}, {"formula": "SrAs", "space_group": "P-62m", "share_of_atoms": 0.333, "formation_energy_eV_per_atom": -1.291, "structure_is_from": "the Materials Project"}, {"formula": "IrAs2", "space_group": "P2_1/c", "share_of_atoms": 0.25, "formation_energy_eV_per_atom": -0.555, "structure_is_from": "the Materials Project"}], "energy_above_that_mixture_meV_per_atom": 99}, "notes_on_the_results": {"notes": ["Through its 6 As, Sr shares edges with 6 Sr and 6 Ir, and corners with 6 Ir. Through its 6 As, Ir shares edges with 6 Sr and 6 Ir, and corners with 6 Sr.", "Another structure of this formula, one from Alexandria in space group Cmcm, lies 45 meV per atom below the crystal. That structure has a formation energy of −0.817 eV per atom and 21.4 Å³ per atom, and is listed with 8 atoms in its primitive cell. On its own mesh of k-points, that structure's gap is zero in r²SCAN.", "No lower state came from starting with parallel or opposed spins."]}, "run_times": {"relaxation_and_ground_state": ["The learned potential PET-MAD, first guess at the structure, which DFT may not use (4 atoms): 9 s on 4 vCPUs (AMD EPYC).", "r²SCAN single point, 7 runs: from 4 s (4 atoms, 392 k-points, spin-polarised, light settings) to 12 s (4 atoms, 108 k-points, spin-polarised) on 4 vCPUs, summing to 49 s.", "r²SCAN relaxation (4 atoms, 500 k-points, 7 steps): 7 s on 4 vCPUs (AMD EPYC).", "r²SCAN relaxation (4 atoms, 2,560 k-points, 5 steps): 17 s on 16 vCPUs (Intel Xeon).", "r²SCAN single point with band energies (4 atoms, 675 k-points, bands at 264 k-points): 22 s on 4 vCPUs (Intel Xeon).", "r²SCAN single point with density of states (4 atoms, 1,568 k-points): 10 s on 4 vCPUs (AMD EPYC).", "r²SCAN+SOC single point with density of states (4 atoms, 1,568 k-points): 20 s on 16 vCPUs (Intel Xeon).", "Together these used 16 vCPU-minutes."]}}